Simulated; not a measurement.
{"formula": "K2CdZrO4", "space_group": "P2/m", "property": "spin–orbit splittings at the band edges", "method": {"name": "r²SCAN with spin–orbit coupling", "program": "dft", "known_error": "In our tests on 11 semiconductors with no atom heavier than tellurium, r²SCAN's split-off energies were typically 5% under the measured ones (in Carrier and Wei, arXiv:cond-mat/0403409), while its gaps are usually too narrow, and its spin splittings have had only one test against measurement (Sakano et al., arXiv:1205.3005)."}, "notes": ["The bands, and so the gap, were made self-consistent with spin–orbit coupling, with no atom moved.", "The crystal has an inversion, which with time reversal keeps every level twofold, so no band's spins are split.", "Coordinates of k are in the reciprocal axes of the conventional cell.", "The remaining notes are on the crystal's structure and ground state.", "The gap in r²SCAN is typically 20 to 30% too narrow, by our tests."], "values": {"r²SCAN_gap_without_the_coupling_eV": 3.04, "r²SCAN_gap_with_the_coupling_eV": 3.03, "valence_top_at": "zone-boundary point k = (0.5, 0, 0)", "conduction_bottom_at": "Γ", "valence_spin_splitting_meV": 0, "valence_spin_splitting_coefficient_α_eV_Å": 0, "conduction_spin_splitting_meV": 0, "conduction_spin_splitting_coefficient_α_eV_Å": 0}, "structure": {"cell": {"a": 5.894, "b": 3.304, "c": 6.464, "beta": 108.71}, "sites": [["K", "1a", 0, 0, 0], ["K", "1e", 0.5, 0.5, 0], ["Cd", "1f", 0, 0.5, 0.5], ["Zr", "1g", 0.5, 0, 0.5], ["O", "2m", 0.2592, 0, 0.6814], ["O", "2n", 0.3022, 0.5, 0.3098]], "relaxed_in": "r²SCAN", "starting_structure": "a calculated one from the Alexandria database"}, "ground_state": {"method": "r²SCAN", "program": "dft", "energy_above_hull_meV_per_atom": 14, "magnetic_order": "none"}, "notes_on_the_results": {"notes": ["Without the coupling, neither edge is a threefold level that lies clear of the other bands, so no split-off energy is given."]}, "run_times": {"this_property": ["r²SCAN+SOC single point with band energies (8 atoms, 80 k-points, with a search for the band edges over many further k-points): 7 s on 16 vCPUs (AMD EPYC)."]}}